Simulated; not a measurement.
{"formula": "Eu2NH", "space_group": "R-3m", "property": "electric field gradients and quadrupole couplings", "method": {"name": "r²SCAN", "program": "dft", "known_error": "In our tests on 74 crystals, none a known magnet or with a U, 83 quadrupole couplings lay typically 10% from the measured ones, but small ones can be far off, and in four salts with nearly degenerate d orbitals Fe's Mössbauer splittings were mostly 1.6 to 3 times too large."}, "notes": ["The gradients are for atoms at rest. Vzz is the tensor's principal value of largest size. A coupling is the size of eQVzz/h, for the isotope's tabulated quadrupole moment Q (Stone, IAEA, INDC(NDS)-0833, 2021).", "Spin–orbit coupling is left out, which can move the gradients at and beside Eu. In our tests it moved some heavy elements' by next to nothing, and Bi's in Bi₂Se₃ by over half.", "We haven't compared a gradient at Eu with measurement, so the known error doesn't cover it.", "The gradients are those of the magnetic state, whose order, uneven filling of the orbitals or slight distortion can give a site a gradient or an asymmetry that the structure's symmetry forbids. Where it makes a site's atoms differ, the largest is given. An NQR line leaves out the hyperfine field of that order, which would split it.", "Our tests had no ²H, and no ¹⁴N in a molecule. Where water or a CH₃, NH₃ or NH₄ group turns, a measured coupling is an average, and can be far smaller.", "The remaining notes are on the crystal's structure and ground state.", "r²SCAN can make the volume of a compound of divalent Eu 5% too small.", "r²SCAN can choose the wrong magnetic order in a metal."], "caution": "Some of these results are doubtful; see the notes after them.", "structure": {"cell": {"a": 3.622, "c": 18.236}, "sites": [["Eu", "6c", 0, 0, 0.2578], ["N", "3a", 0, 0, 0], ["H", "3b", 0, 0, 0.5]], "relaxed_in": "r²SCAN", "starting_structure": "a calculated one, made by putting other elements into a structure from the Materials Project or the Crystallography Open Database and relaxing it with the learned potential PET-OMat"}, "values": {"sites": {"Eu": {"Vzz_1e21_V_per_m2": 3.28, "asymmetry": 0.0, "isotope": "151Eu", "quadrupole_coupling_size_MHz": 71.6, "highest_NQR_line_MHz": 21.5}, "N": {"Vzz_1e21_V_per_m2": 0.64, "asymmetry": 0.0, "Vzz_axis": "along c", "isotope": "14N", "quadrupole_coupling_size_MHz": 0.317, "highest_NQR_line_MHz": 0.238}, "H": {"Vzz_1e21_V_per_m2": 0.04}}}, "ground_state": {"method": "r²SCAN", "program": "dft", "energy_above_hull_meV_per_atom": 0, "magnetic_order": "ferromagnetic"}, "notes_on_the_results": {"notes": ["By Löwdin's projections, N's p orbital along the axis of Vzz holds 1.36 electrons, and the two across it 1.37 each on average. These counts move charge from anions to cations, so they compare only between sites with like neighbours, and to about 0.03 electron. In our tests an imbalance of under 0.2 electron followed the gradient poorly.", "At Eu and H, a coarser mesh of k-points may change the gradient by up to a quarter, or by 0.04 × 10²¹ V/m² where it is small.", "At H the asymmetry comes out as 0.00, and 2H's coupling and highest NQR line as 0.0025 and 0.0019 MHz. Only Vzz is given as a value, and it shows only that the gradient is near zero, since in a metal so small a one may be mostly the k-mesh's noise.", "The remaining notes are on the crystal's structure and ground state.", "r²SCAN puts europium's filled 4f states too high, which often closes a gap, and then makes its magnetic order unreliable. In that functional the crystal's electrons nearly fill whole bands, so the real one may well be a semiconductor."]}, "run_times": {"this_property": ["r²SCAN single point with electric field gradients, 2 runs (4 atoms, spin-polarised): 44 s (6,250 k-points) and 99 s (16,384 k-points) on 16 vCPUs (Intel Xeon).", "r²SCAN single point (4 atoms, 2,916 k-points, spin-polarised): 1.8 min on 4 vCPUs (Intel Xeon).", "Together these used 45 vCPU-minutes."]}}